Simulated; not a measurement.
{"formula": "Y3AlN", "space_group": "Cmcm", "property": "relaxed structure and formation energy", "method": {"name": "r²SCAN", "program": "dft", "known_error": "On compounds other than oxides and halides in our tests, it missed measured formation enthalpies by 0.06 eV per atom and volumes by 1.6% on average. Its competing phases and elements may have used any of our builds. Put on one zero, their energies agreed within 0.13 meV per atom in nine of ten, but about one magnetic run in fifty ended in another state."}, "notes": ["A learned potential took the relaxation's first steps, and DFT finished it. No distortion of lower symmetry was looked for, except any that an order of spins or orbitals brings, so the crystal may be unstable against one.", "The hull is built from a list of measured and predicted phases of these elements, in the same method. Most of those were relaxed by a learned potential and then loosely by DFT, which in a few left the potential's cell as it was.", "In our tests the cohesive energies of 22 transition metals missed by 0.4 eV per atom on average, and a compound carries its elements' errors in proportion.", "The states at the Fermi level are averaged over about 0.1 eV.", "A label such as Y1 counts that element's sites, in the structure's order.", "The formation energy is relative to hcp Y (ferromagnetic in r²SCAN, unlike the real metal; the moments lower that metal by about 40 meV per Y atom), fcc Al and N₂ molecules.", "r²SCAN can give a metal moments that are too large, or that the real one lacks, and can choose the wrong order."], "values": {"formation_energy_eV_per_atom": -0.961, "energy_above_hull_meV_per_atom": 97, "cohesive_energy_eV_per_atom": 5.11, "band_gap_eV": 0.0, "states_at_fermi_level_per_eV_per_atom": 0.37, "unenhanced_sommerfeld_coefficient_mJ_per_K2_per_mol_of_atoms": 0.87, "density_g_per_cm3": 4.62, "volume_Å3_per_atom": 22.11, "magnetic_order": "antiferromagnetic", "kind_of_order_is_decided_in_this_method": true, "net_moment_μB_per_formula_unit": 0.0, "dimensions_of_bonding": 3, "is_polar": false, "nearest_neighbours_Å": {"Y–N": 2.43, "Y–Al": 3.09}, "neighbours": {"Y1": "2 N at 2.48 Å (153° apart), 2 Al at 3.09 Å and 10 Y (4 at 3.44, 4 at 3.51 and 2 at 3.59 Å)", "Y2": "2 N at 2.43 Å (95° apart), 3 Al (2 at 3.17 and 1 at 3.22 Å) and 7 Y at 3.28 to 3.59 Å", "Al": "8 Y (2 at 3.09, 4 at 3.17 and 2 at 3.22 Å)", "N": "6 Y (4 at 2.43 and 2 at 2.48 Å) [NY₆ octahedron, angles 85 to 95°]"}, "shortest_distances_of_other_pairs_Å": {"Al–Al": 3.59}, "lowest_mixture_of_other_formulas": [{"formula": "Y2Al", "space_group": "Pnma", "share_of_atoms": 0.6, "formation_energy_eV_per_atom": -0.336, "structure_is_from": "the Materials Project"}, {"formula": "YN", "space_group": "Fm-3m", "share_of_atoms": 0.4, "formation_energy_eV_per_atom": -1.959, "structure_is_from": "the Materials Project"}], "energy_above_that_mixture_meV_per_atom": 24}, "structure": {"cell": {"a": 3.59, "b": 12.789, "c": 9.633}, "sites": [["Y", "4c", 0, 0.0457, 0.25], ["Y", "8f", 0, 0.3764, 0.0451], ["Al", "4c", 0, 0.7426, 0.25], ["N", "4a", 0, 0, 0]], "relaxed_in": "r²SCAN", "before_relaxation": {"source": "a calculated one from the Alexandria database", "space_group": "Cmcm", "cell": {"a": 3.602, "b": 12.69, "c": 9.686}, "sites": [["Y", "4c", 0, 0.0436, 0.25], ["Y", "8f", 0, 0.3748, 0.0432], ["Al", "4c", 0, 0.7445, 0.25], ["N", "4a", 0, 0, 0]]}}, "notes_on_the_results": {"notes": ["The crystal lies 97 meV per atom above another structure of this formula, one built by analogy with a form of Dy₃AlN, in space group Pm-3m. That structure has a formation energy of −1.059 eV per atom and 21.8 Å³ per atom, and is listed with 5 atoms in its primitive cell. On its own mesh of k-points, that structure's gap is zero in r²SCAN."]}, "run_times": {"relaxation_and_ground_state": ["The learned potential PET-MAD, first guess at the structure, which DFT may not use (10 atoms): 11 s on 4 vCPUs (AMD EPYC).", "r²SCAN single point, 9 runs (10 atoms): from 10 s (180 k-points, light settings) to 43 s (180 k-points, spin-polarised, light settings) on 4 vCPUs (AMD EPYC), summing to 3.9 min.", "r²SCAN single point, 5 runs (spin-polarised): from 12 s (20 atoms, 96 k-points, light settings) to 22 s (20 atoms, 216 k-points) on 16 vCPUs (AMD EPYC), summing to 80 s.", "r²SCAN relaxation, 4 runs: from 9 s (10 atoms, 432 k-points, 3 steps) to 45 s (20 atoms, 216 k-points, spin-polarised, 4 steps) on 16 vCPUs (AMD EPYC), summing to 82 s.", "r²SCAN single point with band energies (20 atoms, 216 k-points, bands at 117 k-points, spin-polarised): 36 s on 16 vCPUs (AMD EPYC).", "Together these used 69 vCPU-minutes."]}}